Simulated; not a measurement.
{"formula": "PbHClF2", "space_group": "P2_1/m", "property": "relaxed structure and formation energy", "method": {"name": "r²SCAN", "program": "dft", "known_error": "On oxides and halides in our tests, it missed measured formation enthalpies by 0.07 eV per atom and volumes by 1% on average. Its competing phases and elements may have used any of our builds. Put on one zero, their energies agreed within 0.13 meV per atom in nine of ten, but about one magnetic run in fifty ended in another state."}, "notes": ["A learned potential took the relaxation's first steps, and DFT finished it. No distortion of lower symmetry was looked for, except any that an order of spins or orbitals brings, so the crystal may be unstable against one.", "The values with spin–orbit coupling rest on a further run, with no atom moved. All the others leave it out. In our tests on four compounds of Pb, formation energies lay 0.12 eV per atom below measured enthalpies on average without the coupling, and 0.03 below with it.", "The hull is built from a list of measured and predicted phases of these elements, in the same method. Most of those were relaxed by a learned potential and then loosely by DFT, which in a few left the potential's cell as it was.", "Without spin–orbit coupling, which lowers free atoms of Tl, Pb, Bi and Po, the cohesive energy is too high.", "The formation energy leaves out zero-point energy, which matters with so much hydrogen.", "A label such as F1 counts that element's sites, in the structure's order.", "The formation energy is relative to fcc Pb, H₂ molecules, Cl₂ molecules and F₂ molecules.", "Our list of phases has no other structure of this formula, so none was compared.", "Without spin–orbit coupling, the gap in r²SCAN of a halide of Tl or Pb is typically about 10% too narrow.", "With spin–orbit coupling a gap in r²SCAN is usually too narrow, so it needn't be nearer the real one than the gap without."], "values": {"formation_energy_eV_per_atom": -1.879, "energy_above_hull_meV_per_atom": 0, "cohesive_energy_eV_per_atom": 3.52, "band_gap_eV": 4.55, "gap_is_direct": true, "least_direct_gap_eV": 4.55, "density_g_per_cm3": 6.03, "volume_Å3_per_atom": 15.5, "magnetic_order": "none", "formation_energy_with_spin_orbit_eV_per_atom": -1.806, "band_gap_with_spin_orbit_eV": 4.01, "least_direct_gap_with_spin_orbit_eV": 4.01, "dimensions_of_bonding": 3, "is_polar": false, "nearest_neighbours_Å": {"H–F": 1.0, "Pb–F": 2.6, "Pb–Cl": 2.9}, "neighbours": {"Pb": "5 F (1 at 2.60, 2 at 2.61 and 2 at 2.81 Å) and 4 Cl (1 at 2.90 and 3 at 3.01 Å)", "H": "1 F at 1.00 Å, facing 1 F at 1.39 Å (F–H···F 175°)", "Cl": "4 Pb (1 at 2.90 and 3 at 3.01 Å)", "F1": "1 H at 1.39 Å (bonded to another atom) and 3 Pb (1 at 2.60 and 2 at 2.61 Å)", "F2": "1 H at 1.00 Å and 2 Pb at 2.81 Å (Pb–F–Pb 97°)"}, "lowest_mixture_of_other_formulas": [{"formula": "PbClF", "space_group": "P4/nmm", "share_of_atoms": 0.6, "formation_energy_eV_per_atom": -2.035, "structure_is_from": "the Materials Project"}, {"formula": "HF", "space_group": "Cmc2_1", "share_of_atoms": 0.4, "formation_energy_eV_per_atom": -1.647, "structure_is_from": "our own calculations"}], "energy_above_that_mixture_meV_per_atom": 0}, "structure": {"cell": {"a": 5.249, "b": 4.203, "c": 7.212, "beta": 102.99}, "sites": [["Pb", "2e", 0.1592, 0.25, 0.25], ["H", "2e", 0.3765, 0.25, 0.8732], ["Cl", "2e", 0.7312, 0.25, 0.4429], ["F", "2e", 0.1158, 0.25, 0.8836], ["F", "2e", 0.5688, 0.25, 0.8779]], "relaxed_in": "r²SCAN", "before_relaxation": {"source": "a calculated one from the Alexandria database", "space_group": "P2_1/m", "cell": {"a": 5.249, "b": 4.24, "c": 7.4, "beta": 101.89}, "sites": [["Pb", "2e", 0.175, 0.25, 0.253], ["H", "2e", 0.3624, 0.25, 0.8673], ["Cl", "2e", 0.7363, 0.25, 0.4503], ["F", "2e", 0.1241, 0.25, 0.8839], ["F", "2e", 0.5638, 0.25, 0.8636]]}}, "notes_on_the_results": {"notes": ["Through its 4 Cl and 5 F, Pb shares faces with 2 Pb, edges with 6 Pb, and corners with 2 Pb.", "The relaxed crystal is itself among the listed phases, one from Alexandria.", "No moments survive from a start with parallel spins.", "The band gap is direct, at the zone-boundary point k = (0, 0, 0.5). Here k is in the reciprocal axes of the conventional cell."]}, "run_times": {"relaxation_and_ground_state": ["The learned potential PET-MAD, first guess at the structure, which DFT may not use (10 atoms): 12 s on 4 vCPUs (AMD EPYC).", "r²SCAN single point, 2 runs (10 atoms): 4 s (40 k-points) and 19 s (60 k-points, spin-polarised) on 4 vCPUs.", "r²SCAN relaxation (10 atoms, 60 k-points, 8 steps): 10 s on 4 vCPUs (AMD EPYC).", "r²SCAN relaxation (10 atoms, 240 k-points, 2 steps): 5 s on 16 vCPUs (AMD EPYC).", "r²SCAN single point with band energies, 3 runs (10 atoms, 60 k-points): from 5 s (bands at 17 k-points) to 7 s (bands at 130 k-points) on 4 vCPUs (AMD EPYC), summing to 18 s.", "r²SCAN+SOC single point with band energies, 2 runs (10 atoms, 40 k-points): 4 s (bands at 15 k-points) and 7 s (with a search for the band edges over many further k-points) on 16 vCPUs.", "Together these used 8.5 vCPU-minutes."]}}